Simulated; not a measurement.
{"formula": "ZnGeO3", "space_group": "R-3", "property": "point defect", "of": {"defect": "interstitial Ge"}, "method": {"name": "HSE06 supercell at one k-point, with the atoms held where r²SCAN left them after a search in PBEsol, and corrected for its size", "program": "VASP 6.6.1, with our DFT code for the band gap and the permittivities, and pydefect 0.10.1 for the correction", "known_error": "This sort of defect wasn't checked systematically, but donors' levels deeper than 0.1 eV were 0.3 eV from measured ones on average, and anion vacancies' 0.5 eV."}, "notes": ["Charges from +4 to 0 were calculated, in a supercell of 80 atoms whose images lie 9.9 Å apart. There, at one mean-value k-point, away from Γ, VASP relaxed 20 defect structures with PBEsol, and then, with r²SCAN, the best at each charge that the defect held. A relaxation stops, often at its first step in the second functional, once it is predicted to gain under 4 meV more in the first or 8 meV in the second, and that gain is counted. One that runs out of steps may have up to 50 meV left. The size correction (after Kumagai and Oba) uses a static permittivity of 11.9 to 18.6 by axis.", "The remaining notes are on the crystal's structure and ground state.", "The gap in r²SCAN is typically 20 to 30% too narrow, by our tests."], "caution": "Some of these results are doubtful; see the notes after them.", "structure": {"cell": {"a": 4.966, "c": 13.852}, "sites": [["Zn", "6c", 0, 0, 0.1326], ["Ge", "6c", 0, 0, 0.3437], ["O", "18f", 0.015, 0.3765, 0.9237]], "relaxed_in": "r²SCAN", "starting_structure": "a calculated one from the Materials Project"}, "values": {"host_band_gap_eV": 4.42, "stable_charges": [4, 2, 0], "further_charges_may_be_stable": true, "transition_levels": [{"charges": "+4/+2", "above_valence_band_eV": 3.11, "below_conduction_band_eV": 1.31}, {"charges": "+2/0", "above_valence_band_eV": 4.33, "below_conduction_band_eV": 0.09}]}, "ground_state": {"method": "r²SCAN", "program": "our DFT code", "energy_above_hull_meV_per_atom": 16, "magnetic_order": "none"}, "notes_on_the_results": {"notes": ["VASP then ran HSE06 on five of the defect's structures and on the perfect cell, with the atoms held. Those are the states that were stable in r²SCAN or might become so, and the hybrid hasn't tested any other charge. The valence-band top is the perfect cell's highest level, moved by r²SCAN's step from its k-point to the true top, and the gap of 4.4 eV is HSE06's by our DFT code.", "As the Fermi level rises through the gap, the defect's charge goes from +4 to +2, then 0. (+4/+2) lies 3.11 eV above the valence-band top and 1.31 eV below the conduction-band bottom. It takes more than one electron at once (negative U), and there the charge +3 lies 0.37 eV higher. (+2/0) lies 4.33 eV above the valence-band top and 0.09 eV below the conduction-band bottom. It takes more than one electron at once, but there the charge +1 lies 0.02 eV higher by a hydrogen-like estimate, so near that a negative U isn't shown. No negative state was found to be stable in the gap.", "Counting from the valence-band top, the study from r²SCAN's energies, in the same gap, has (+4/+2) at 3.08 eV; (+2/0) at 4.31 eV.", "At a charge of +2, it has 4 O at 1.97 to 2.29 Å, and one Zn atom has moved 2.8 Å away from it. At a charge of 0, it has 3 O at 2.08 Å and 1 Ge at 2.26 Å. At a charge of +4, it has 6 O at 1.90 Å.", "No run was made at a negative charge, since the search stops where PBEsol shows no level of the defect's own for more electrons, so such a state isn't ruled out.", "Only its likeliest places were calculated, so a lower one may have been missed. At a charge of +2 it has pushed one Zn so far that it may have taken that atom's site, and left that atom as the interstitial. The two may then cost less apart. Only the nearest neighbours are listed, so longer bonds may be left out.", "HSE06 often makes so wide a gap too narrow, by a few tenths of an eV or, in the widest, by over 2 eV, so levels may lie further from one edge or both than is given, and one just inside the true gap may be missed.", "The remaining notes are on the crystal's structure and ground state.", "Learned potentials relaxed some other structures of this formula and put them higher, and DFT didn't calculate them, so one may still be lower."]}, "run_times": {"this_property": ["Our DFT code, r²SCAN single point (10 atoms, 98 k-points): 5 s on 4 vCPUs (Intel Xeon 6975P-C).", "Our DFT code, HSE06 single point with band energies (10 atoms, 4×4×4 k-mesh, bands at 1 k-point): 23 s on 16 vCPUs (AMD EPYC).", "Our DFT code, r²SCAN single point with band energies (10 atoms, 6×6×6 k-mesh, bands at 4 k-points): 7 s on 4 vCPUs (Intel Xeon Platinum 8175M).", "Our DFT code, r²SCAN DFPT Γ-point phonons, permittivity and Born charges with their ground state (10 atoms, 98 k-points, further k-points of its own for the field's response): 24 s on 4 vCPUs (AMD EPYC).", "pydefect, finite-size charge corrections, 22 runs: 1 to 4 s each on 4 vCPUs (AMD EPYC), summing to 58 s.", "Its runs, timed or not, include those on the perfect crystal, and the semilocal search for the defect's structures."]}}